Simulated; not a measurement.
{"formula": "La2Bi2Ti3O12", "space_group": "I4/mmm", "property": "band gap under pressure", "method": {"name": "r²SCAN, from cells of slightly less and more volume with the shape and atoms relaxed, at 0 K", "program": "dft", "known_error": "In our tests of r²SCAN on nine mostly stiff crystals without moments, the gap's dE/d ln V was on average 1.0 eV from the measured one and its dE/dP 7 meV per GPa, though a soft crystal's error per GPa can be many times that."}, "notes": ["The slopes leave out spin–orbit coupling, which can change them."], "caution": "Some of these results are doubtful; see the notes after them.", "values": {"gap_slope_with_pressure_meV_per_GPa": null, "gap_slope_with_log_volume_eV": null, "least_direct_gap_slope_with_log_volume_eV": 0.74, "hydrostatic_bulk_modulus_GPa": 140}, "structure": {"cell": {"a": 3.824, "c": 32.897}, "sites": [["La", "4e", 0, 0, 0.4342], ["Bi", "4e", 0, 0, 0.2883], ["Ti", "2a", 0, 0, 0], ["Ti", "4e", 0, 0, 0.1293], ["O", "4c", 0, 0.5, 0], ["O", "4d", 0, 0.5, 0.25], ["O", "4e", 0, 0, 0.0588], ["O", "4e", 0, 0, 0.183], ["O", "8g", 0, 0.5, 0.1164]], "relaxed_in": "r²SCAN", "starting_structure": "a calculated one from the Materials Project"}, "ground_state": {"method": "r²SCAN", "program": "dft", "energy_above_hull_meV_per_atom": 2, "band_gap_eV": 2.59, "band_gap_with_spin_orbit_eV": 2.59, "magnetic_order": "none"}, "notes_on_the_results": {"notes": ["With 2% less and more volume (steps of 0.02 in ln V), and the shape and atoms relaxed, the pressure changes by +2.91 and −2.67 GPa, which is a bulk modulus of 140 GPa. Each 1% of volume changes a by 0.20% and c by 0.61%.", "The r²SCAN gap changes by −15 meV when squeezed and by −40 meV when stretched. Those make no single slope, as the bottom of the conduction bands moves to another k-point when stretched. The squeezed side alone gives a dE/d ln V of 0.75 eV and the stretched side −2.00, and neither counts as a result.", "The least direct gap changes by −17 meV when squeezed and by +13 meV when stretched, so its dE/d ln V is 0.74 eV and its dE/dP is −5.3 meV per GPa.", "Its elastic constants didn't settle whether the structure is mechanically stable, and these results are for it with its symmetry kept.", "A slope of under 1 eV in the volume is within the method's error, so even its sign is unsure.", "The remaining notes are on the crystal's structure and ground state.", "Without spin–orbit coupling, a wide gap in r²SCAN of an oxide of Bi is typically within about 10% of the measured edge of absorption."]}, "run_times": {"this_property": ["r²SCAN relaxation in a fixed cell, 5 runs (19 atoms, 200 k-points): from 10 s (3 steps) to 20 s (6 steps) on 16 vCPUs (AMD EPYC), summing to 76 s.", "r²SCAN single point with band energies, 3 runs (19 atoms, 49 k-points, bands at 34 k-points): 16 to 17 s each on 4 vCPUs (AMD EPYC), summing to 49 s.", "Together these used 24 vCPU-minutes."]}}